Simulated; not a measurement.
{"formula": "Cd0.875Fe0.125Se", "space_group": "P6_3mc", "property": "random alloy", "of": {"alloy": "Cd1-xFexSe", "x": 0.125}, "method": {"name": "r²SCAN+rVV10 on a special quasirandom cell of 64 atoms, at 0 K and without the entropy of mixing; the gap is HSE06's without spin–orbit coupling, from that cell's highest filled level to its lowest empty one", "program": "The DFT code, and icet 4.0 for the arrangement", "known_error": "In our tests on 44 magnetic insulators of 3d metals, HSE06 missed the measured gap, mostly an edge of absorption, by 0.7 eV on average, and was usually too wide."}, "notes": ["The gap is that of one small arrangement, whose outermost levels may lie on a few atoms, so it can differ in a larger cell.", "The cell's spins were started in the antiferromagnetic order that was found for FeSe. No other start was tried, so a lower state may exist, and a real alloy's spins may be disordered. The mixing energy is taken from each end member's own lowest state, which for CdSe has no moments.", "Without a U, r²SCAN's gap in a compound with moments on an open d shell can be several times too narrow, or missing.", "HSE06 can hold up the moments of an open d shell, and open a false gap in a compound that is really a metal, or make a real gap far too wide.", "r²SCAN+rVV10 can choose the wrong magnetic order for an end member, or give one to a crystal that really has none.", "The cell holds only 4 Fe atoms, so it is a rough stand-in for a random alloy.", "The distances are means over each shared site's 4 nearest atoms."], "caution": "Some of these results are doubtful; see the notes after them.", "values": {"band_gap_eV": 1.71, "mixing_energy_meV_per_atom": 7.9, "interaction_parameter_eV_per_shared_site": 0.145, "formation_energy_eV_per_atom": -0.658, "net_spin_moment_μB_per_atom": null, "mean_sizes_of_spin_moments_in_atomic_spheres_μB": {"Fe": 3.37}, "density_g_per_cm3": 5.54, "volume_Å3_per_atom": 27.62, "volume_above_vegards_law_percent": 0.2, "mean_nearest_neighbour_distances_Å": {"Cd–Se": 2.64, "Fe–Se": 2.47}}, "structure": {"cell": {"a": 4.273, "c": 6.986}, "sites": [[{"Cd": 0.875, "Fe": 0.125}, "2b", "1/3", "2/3", 0], ["Se", "2b", "1/3", "2/3", 0.3753]], "relaxed_in": "r²SCAN+rVV10", "starting_structure": "one between the relaxed CdSe and FeSe, both begun in the structure of CdSe, which is a measured one from the Crystallography Open Database"}, "ground_state": {"method": "r²SCAN+rVV10", "program": "dft", "energy_above_hull_meV_per_atom": 25}, "notes_on_the_results": {"notes": ["Those differ slightly, which adds to the error of any difference between the runs, and can by itself fail a check.", "Among measured and predicted phases the hull is of CdSe (P6_3mc) and FeSe (P4/nmm), and lies 17 meV per atom below the end members in this structure, from which the mixing energy is taken.", "The cell's net moment of 0.13 μB per atom doesn't count as a value, since it depends on how this one arrangement shares the atoms between the two directions of spin.", "The structure is the supercell's average, in CdSe's symmetry, and the atoms lie up to 0.22 Å from its sites. A learned potential took the relaxation's first steps, and DFT finished it.", "The formation energy is relative to hcp Cd, ferromagnetic bcc Fe and trigonal Se."]}, "run_times": {"this_property": ["r²SCAN+rVV10 single point, 2 runs (4 atoms): 6 s (486 k-points) and 10 s (108 k-points, spin-polarised) on 4 vCPUs (AMD EPYC).", "r²SCAN+rVV10 relaxation (4 atoms, 108 k-points, 5 steps): 6 s on 4 vCPUs (AMD EPYC 9R45).", "r²SCAN+rVV10 single point with band energies, 2 runs (4 atoms, 108 k-points): 7 s (bands at 3 k-points) and 12 s (bands at 64 k-points) on 4 vCPUs (Intel Xeon).", "The learned potential PET-OMat, first guess at the structure, which DFT may not use (4 atoms): 9 s on 4 vCPUs (AMD EPYC).", "r²SCAN+rVV10 single point, 6 runs (spin-polarised): from 22 s (4 atoms, 144 k-points) to 2.0 min (8 atoms, 243 k-points, light settings) on 4 vCPUs (AMD EPYC), summing to 4.2 min.", "r²SCAN+rVV10 single point (8 atoms, 300 k-points, spin-polarised, light settings): 50 s on 16 vCPUs (AMD EPYC).", "r²SCAN+rVV10 relaxation, 2 runs (4 atoms, spin-polarised): 80 s (600 k-points, 8 steps) and 3.5 min (2,890 k-points, 4 steps) on 16 vCPUs (AMD EPYC).", "r²SCAN+rVV10 relaxation (4 atoms, 196 k-points, spin-polarised, 5 steps): 1.8 min on 4 vCPUs (AMD EPYC).", "r²SCAN+rVV10 single point, 3 runs: from 6 s (4 atoms, 486 k-points, light settings) to 27 s (8 atoms, 224 k-points, spin-polarised) on 4 vCPUs (AMD EPYC), summing to 44 s.", "r²SCAN+rVV10 single point, 5 runs (spin-polarised): from 10 s (8 atoms, 300 k-points, light settings) to 6.9 min (64 atoms, 3×3×3 k-mesh) on 16 vCPUs (AMD EPYC), summing to 8.0 min.", "r²SCAN+rVV10 relaxation, 3 runs (spin-polarised): from 15 s (8 atoms, 90 k-points, 6 steps) to 9.8 min (64 atoms, 3×3×3 k-mesh, 4 steps) on 16 vCPUs (AMD EPYC), summing to 10 min.", "r²SCAN+rVV10 single point with band energies, 5 runs (spin-polarised): from 10 s (8 atoms, 224 k-points, bands at 8 k-points) to 14 min (64 atoms, 3×3×3 k-mesh, bands at 38 k-points) on 16 vCPUs (AMD EPYC), summing to 25 min.", "The learned potential PET-OMat, relaxations of the shaken end members, with the choice of their supercell (64 atoms): 30 s on 4 vCPUs (AMD EPYC).", "icet and the learned potential PET-OMat, search for a special quasirandom structure, and its relaxation to start DFT from (64 atoms): 22 s on 4 vCPUs (AMD EPYC).", "HSE06 single point with band energies (64 atoms, 4 k-points, bands at 1 k-point, spin-polarised): 6.0 min on 32 vCPUs (AMD EPYC).", "Together these used 17 vCPU-hours.", "Its runs, timed or not, include those on its pure end members."]}}